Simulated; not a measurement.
{"formula": "Ce2ICl5", "space_group": "Pm", "property": "orbital make-up of the electronic states", "method": {"name": "r²SCAN+U (U = 1 eV on Ce), with Löwdin's projections of the states", "program": "dft", "known_error": "We haven't tested it with a U on an f shell, and without a U another choice of orbitals often changes a share by 10 to 60% of itself, and typically moves a centre by 0.1 eV, or by 0.3 for an early metal's d and 0.7 for a metal's p."}, "notes": ["The DFT code projects the states on free atoms' orbitals, made orthogonal by Löwdin's method, and our own script averages over energy, so counts and shares are approximate.", "A shell's centre is the mean energy of the middle 80% of its filled states, over all its element's atoms, and its marks are the means around their 10% and 90% points. Its count includes its share of the bonds, so a formally empty shell has one too.", "Energies are from the valence-band top, and states are counted down to −12 eV, or −17 for Ce 5d, I 5p and Cl 3p. A shell may have gaps between its marks, so its centre is a mean and needn't be a level. Weight in a distant band can pull a mark far out, and the centre too.", "The U lowers the filled states of the shell that it acts on and raises the empty ones, so these figures depend on its size.", "The shares of the highest filled and the lowest empty state are means over any states that are degenerate with them. Those within 0.3 eV can differ, since a flatter band nearby can outweigh that state.", "The rest of the states lies in shells that aren't named, such as most elements' outer s, or in no orbital, as between the atoms. Most metals' empty p shells aren't projected on, so their neighbours' counts and shares take in part of that weight.", "The d shell of Ce is wide enough to take in part of the neighbours' states, so its weight in the filled states can be too high.", "These states are calculated without spin–orbit coupling, which would split Ce 4f and I 5p.", "The remaining notes are on the crystal's structure and ground state.", "In our tests on UO₂, CeO₂ and CeF₃, the gap in r²SCAN+U was about 1 to 3 eV too narrow (against the measured gaps in Chen and Kaltsoyannis, J. Phys. Chem. C 126, 11426, 2022; Lukens et al., Chemical Science, 2023; and Itoh et al., Journal of Luminescence, 2009).", "r²SCAN+U can choose the wrong magnetic order, or give one to a crystal that really has none."], "caution": "The crystal's structure or ground state is in some doubt; see the notes after the results.", "structure": {"cell": {"a": 7.48, "b": 4.328, "c": 7.842, "beta": 116.12}, "sites": [["Ce", "1a", 0, 0, 0], ["Ce", "1b", 0.3469, 0.5, 0.6708], ["I", "1a", 0.4255, 0, 0.4001], ["Cl", "1a", 0.0754, 0, 0.6344], ["Cl", "1a", 0.5768, 0, 0.931], ["Cl", "1b", 0.2642, 0.5, -0.0006], ["Cl", "1b", 0.7786, 0.5, 0.75], ["Cl", "1b", 0.9798, 0.5, 0.2431]], "relaxed_in": "r²SCAN+U (U = 1 eV on Ce)", "starting_structure": "a calculated one from the Open Quantum Materials Database"}, "values": {"filled_shells": {"Ce 5d": {"electrons_per_atom": 1.5, "centre_eV": null, "lower_mark_eV": null, "upper_mark_eV": -1.5}, "Ce 4f": {"electrons_per_atom": 1.2, "centre_eV": -0.22, "lower_mark_eV": -2.0, "upper_mark_eV": 0.0}, "I 5p": {"electrons_per_atom": 5.2, "centre_eV": -1.35, "lower_mark_eV": -3.2, "upper_mark_eV": -0.8}, "Cl 3p": {"electrons_per_atom": 5.4, "centre_eV": -2.87, "lower_mark_eV": -4.1, "upper_mark_eV": -1.7}}, "shares_within_0.3_eV_of_the_valence_band_top_percent": {"Ce 4f": 97, "Cl 3p": 2, "I 5p": 1}, "shares_within_0.3_eV_of_the_conduction_band_bottom_percent": {"Ce 4f": 98, "Cl 3p": 1, "Ce 5d": 1}, "shares_of_the_highest_filled_state_percent": {"Ce 4f": 92, "I 5p": 5, "Cl 3p": 2}, "shares_of_the_lowest_empty_state_percent": {"Ce 4f": 99, "the rest": 1}, "other_spins_edge_below_the_valence_band_top_eV": 0.67, "other_spins_edge_above_the_conduction_band_bottom_eV": 0.88, "top_and_bottom_have_opposite_spins": false}, "ground_state": {"method": "r²SCAN+U", "program": "dft", "energy_above_hull_meV_per_atom": 21, "magnetic_order": "ferromagnetic", "kind_of_order_is_decided_in_this_method": false}, "notes_on_the_results": {"notes": ["Part of Ce 5d lies far down, among the s bands, which pull its lower mark down to −14.2 eV, and can pull its centre too, which comes out at −4.31 eV, so neither is given as a value.", "The remaining notes are on the crystal's structure and ground state.", "The magnetic order is undecided, since the lowest states are too close to rank with confidence.", "The electrons with a U may settle in several states, and this is the lowest that a search found in this cell."]}, "run_times": {"this_property": ["r²SCAN+U single point with density of states (8 atoms, 96 k-points, 936-point k-mesh for the density of states, spin-polarised): 3.8 min on 16 vCPUs (Intel Xeon)."]}}